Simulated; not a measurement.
{"formula": "CaCoGeO4", "space_group": "Pnma", "property": "infrared spectrum", "method": {"name": "r²SCAN+U (U = 2.3 eV on Co), from the harmonic vibrations at Γ and the Born charges, with those charges from Berry phases, and with the electronic permittivity in HSE06", "program": "dft", "known_error": "In our tests of r²SCAN on 200 measured infrared and Raman lines of 41 crystals, half of the frequencies were within 1.6% and nine in ten within 7%, soft ones worst, but no intensity was compared with a measurement; none of those tests was on a magnet."}, "notes": ["In our tests HSE06's electronic permittivity was 5% below the measured one in MnO, and 7 to 25% below PBEsol+U's in four oxides.", "By symmetry, the optical modes are 11Ag + 7B1g + 11B2g + 7B3g, seen in Raman spectra alone; 13B1u + 9B2u + 13B3u, seen in infrared spectra alone; and 10Au, seen in neither.", "Only a few kinds of bond are examined in naming a mode's motion, so it may also stretch others.", "The lines are at their harmonic, transverse frequencies. Stability away from Γ wasn't calculated. Intensities are areas, averaged over directions and for a mole of the formula as it's written. A relative one has the largest as 100, and is null where symmetry forbids the line. Brackets give the direction of the field that is absorbed. Only the main shares of the kinetic energy are given.", "The remaining notes are on the crystal's structure and ground state.", "In our tests on oxides, the gap in r²SCAN with a U missed measured ones by 0.5 eV on average, and was about as often too wide as too narrow.", "r²SCAN+U can choose the wrong magnetic order, or give one to a crystal that really has none."], "caution": "The crystal's structure or ground state is in some doubt; see the notes after the results.", "values": {"infrared_active_lines": 35, "strongest_line_cm-1": 348, "its_intensity_km_per_mol": 649, "total_intensity_km_per_mol": 3651, "highest_polar_longitudinal_frequency_cm-1": 813, "lines": [{"frequency_cm-1": 66, "symmetry": "Au", "relative_intensity": null, "raman_active": false, "kinetic_energy": "Co 37%, Ge 33%, O 25%", "motion": "shifts GeO₄ groups"}, {"frequency_cm-1": 89, "symmetry": "B3u (∥ a)", "relative_intensity": 0, "raman_active": false, "kinetic_energy": "Co 39%, Ge 37%, O 23%", "motion": "shifts GeO₄ groups"}, {"frequency_cm-1": 114, "symmetry": "B3g", "relative_intensity": null, "raman_active": true, "kinetic_energy": "Ca 48%, Ge 28%, O 24%"}, {"frequency_cm-1": 117, "symmetry": "Ag", "relative_intensity": null, "raman_active": true, "kinetic_energy": "Ge 40%, Ca 31%, O 29%", "motion": "shifts GeO₄ groups"}, {"frequency_cm-1": 129, "symmetry": "B2g", "relative_intensity": null, "raman_active": true, "kinetic_energy": "Ge 58%, O 22%, Ca 19%", "motion": "shifts GeO₄ groups"}, {"frequency_cm-1": 131, "symmetry": "B1u (∥ c)", "relative_intensity": 0, "raman_active": false, "kinetic_energy": "Co 45%, Ge 29%, O 23%"}, {"frequency_cm-1": 134, "symmetry": "Ag", "relative_intensity": null, "raman_active": true, "kinetic_energy": "Ge 43%, Ca 37%, O 20%", "motion": "shifts GeO₄ groups"}, {"frequency_cm-1": 135, "symmetry": "Au", "relative_intensity": null, "raman_active": false, "kinetic_energy": "Co 73%"}, {"frequency_cm-1": 137, "symmetry": "B2u (∥ b)", "relative_intensity": 0, "raman_active": false, "kinetic_energy": "Co 76%"}, {"frequency_cm-1": 143, "symmetry": "Au", "relative_intensity": null, "raman_active": false, "kinetic_energy": "Co 83%"}, {"frequency_cm-1": 151, "symmetry": "B2u (∥ b)", "relative_intensity": 2, "raman_active": false, "kinetic_energy": "Co 95%"}, {"frequency_cm-1": 155, "symmetry": "B1g", "relative_intensity": null, "raman_active": true, "kinetic_energy": "Ge 60%, Ca 22%, O 18%", "motion": "shifts GeO₄ groups"}, {"frequency_cm-1": 167, "symmetry": "B1u (∥ c)", "relative_intensity": 0, "raman_active": false, "kinetic_energy": "Co 45%, Ca 29%, Ge 22%"}, {"frequency_cm-1": 173, "symmetry": "B3u (∥ a)", "relative_intensity": 2, "raman_active": false, "kinetic_energy": "Co 53%, Ge 28%"}, {"frequency_cm-1": 175, "symmetry": "B3g", "relative_intensity": null, "raman_active": true, "kinetic_energy": "O 88%", "motion": "turns GeO₄ groups"}, {"frequency_cm-1": 182, "symmetry": "B2g", "relative_intensity": null, "raman_active": true, "kinetic_energy": "Ge 51%, O 28%, Ca 21%", "motion": "shifts GeO₄ groups"}, {"frequency_cm-1": 185, "symmetry": "B1u (∥ c)", "relative_intensity": 0, "raman_active": false, "kinetic_energy": "Co 53%, Ca 25%"}, {"frequency_cm-1": 186, "symmetry": "B2u (∥ b)", "relative_intensity": 5, "raman_active": false, "kinetic_energy": "Ca 55%, Co 20%, O 18%"}, {"frequency_cm-1": 197, "symmetry": "B3u (∥ a)", "relative_intensity": 0, "raman_active": false, "kinetic_energy": "Ca 59%, Co 32%"}, {"frequency_cm-1": 200, "symmetry": "B1g", "relative_intensity": null, "raman_active": true, "kinetic_energy": "O 95%", "motion": "turns GeO₄ groups"}, {"frequency_cm-1": 215, "symmetry": "B1u (∥ c)", "relative_intensity": 0, "raman_active": false, "kinetic_energy": "Ca 70%"}, {"frequency_cm-1": 217, "symmetry": "Au", "relative_intensity": null, "raman_active": false, "kinetic_energy": "Ca 44%, Co 40%"}, {"frequency_cm-1": 218, "symmetry": "Ag", "relative_intensity": null, "raman_active": true, "kinetic_energy": "Ca 39%, Ge 36%, O 26%"}, {"frequency_cm-1": 230, "symmetry": "B2g", "relative_intensity": null, "raman_active": true, "kinetic_energy": "Ca 57%, O 22%, Ge 22%"}, {"frequency_cm-1": 230, "symmetry": "B3g", "relative_intensity": null, "raman_active": true, "kinetic_energy": "Ca 35%, Ge 34%, O 31%"}, {"frequency_cm-1": 236, "symmetry": "B3u (∥ a)", "relative_intensity": 0, "raman_active": false, "kinetic_energy": "Co 72%, Ca 17%"}, {"frequency_cm-1": 248, "symmetry": "B1g", "relative_intensity": null, "raman_active": true, "kinetic_energy": "Ca 45%, O 44%"}, {"frequency_cm-1": 251, "symmetry": "Ag", "relative_intensity": null, "raman_active": true, "kinetic_energy": "Ca 70%, Ge 16%"}, {"frequency_cm-1": 251, "symmetry": "B1u (∥ c)", "relative_intensity": 23, "raman_active": false, "kinetic_energy": "Co 44%, Ca 25%, O 18%"}, {"frequency_cm-1": 258, "symmetry": "B2u (∥ b)", "relative_intensity": 3, "raman_active": false, "kinetic_energy": "O 85%", "motion": "turns GeO₄ groups"}, {"frequency_cm-1": 262, "symmetry": "Au", "relative_intensity": null, "raman_active": false, "kinetic_energy": "O 86%", "motion": "turns GeO₄ groups"}, {"frequency_cm-1": 270, "symmetry": "B2u (∥ b)", "relative_intensity": 6, "raman_active": false, "kinetic_energy": "Co 62%, Ge 22%"}, {"frequency_cm-1": 275, "symmetry": "Ag", "relative_intensity": null, "raman_active": true, "kinetic_energy": "O 88%", "motion": "turns GeO₄ groups"}, {"frequency_cm-1": 279, "symmetry": "B2g", "relative_intensity": null, "raman_active": true, "kinetic_energy": "O 94%", "motion": "turns GeO₄ groups"}, {"frequency_cm-1": 279, "symmetry": "B3g", "relative_intensity": null, "raman_active": true, "kinetic_energy": "O 92%", "motion": "stretches Co–O"}, {"frequency_cm-1": 280, "symmetry": "B3u (∥ a)", "relative_intensity": 50, "raman_active": false, "kinetic_energy": "Ca 70%, O 25%"}, {"frequency_cm-1": 284, "symmetry": "B2g", "relative_intensity": null, "raman_active": true, "kinetic_energy": "Ca 73%, O 16%"}, {"frequency_cm-1": 289, "symmetry": "Au", "relative_intensity": null, "raman_active": false, "kinetic_energy": "Co 45%, O 25%, Ca 22%"}, {"frequency_cm-1": 296, "symmetry": "B1g", "relative_intensity": null, "raman_active": true, "kinetic_energy": "O 78%, Ca 21%", "motion": "stretches Co–O"}, {"frequency_cm-1": 315, "symmetry": "B3u (∥ a)", "relative_intensity": 6, "raman_active": false, "kinetic_energy": "Co 57%, O 28%", "motion": "stretches Co–O"}, {"frequency_cm-1": 320, "symmetry": "B1u (∥ c)", "relative_intensity": 16, "raman_active": false, "kinetic_energy": "Co 64%"}, {"frequency_cm-1": 330, "symmetry": "B1u (∥ c)", "relative_intensity": 0, "raman_active": false, "kinetic_energy": "O 88%", "motion": "turns GeO₄ groups"}, {"frequency_cm-1": 337, "symmetry": "B3u (∥ a)", "relative_intensity": 8, "raman_active": false, "kinetic_energy": "O 81%"}, {"frequency_cm-1": 341, "symmetry": "Au", "relative_intensity": null, "raman_active": false, "kinetic_energy": "O 90%"}, {"frequency_cm-1": 342, "symmetry": "B2u (∥ b)", "relative_intensity": 0, "raman_active": false, "kinetic_energy": "O 87%", "motion": "turns GeO₄ groups"}, {"frequency_cm-1": 348, "symmetry": "Ag", "relative_intensity": null, "raman_active": true, "kinetic_energy": "O 88%", "motion": "bends GeO₄ groups"}, {"frequency_cm-1": 348, "symmetry": "B2u (∥ b)", "relative_intensity": 100, "raman_active": false, "kinetic_energy": "O 83%", "motion": "bends GeO₄ groups"}, {"frequency_cm-1": 353, "symmetry": "B2g", "relative_intensity": null, "raman_active": true, "kinetic_energy": "O 93%", "motion": "bends GeO₄ groups"}, {"frequency_cm-1": 360, "symmetry": "B1g", "relative_intensity": null, "raman_active": true, "kinetic_energy": "O 96%", "motion": "bends GeO₄ groups"}, {"frequency_cm-1": 361, "symmetry": "Au", "relative_intensity": null, "raman_active": false, "kinetic_energy": "O 68%, Ca 17%", "motion": "bends GeO₄ groups"}, {"frequency_cm-1": 365, "symmetry": "B3u (∥ a)", "relative_intensity": 45, "raman_active": false, "kinetic_energy": "O 71%, Ge 18%", "motion": "bends GeO₄ groups"}, {"frequency_cm-1": 369, "symmetry": "B3g", "relative_intensity": null, "raman_active": true, "kinetic_energy": "O 90%", "motion": "bends GeO₄ groups"}, {"frequency_cm-1": 390, "symmetry": "Au", "relative_intensity": null, "raman_active": false, "kinetic_energy": "O 94%", "motion": "bends GeO₄ groups"}, {"frequency_cm-1": 392, "symmetry": "B2u (∥ b)", "relative_intensity": 0, "raman_active": false, "kinetic_energy": "O 93%", "motion": "bends GeO₄ groups"}, {"frequency_cm-1": 403, "symmetry": "B1u (∥ c)", "relative_intensity": 10, "raman_active": false, "kinetic_energy": "O 84%", "motion": "bends GeO₄ groups"}, {"frequency_cm-1": 419, "symmetry": "Ag", "relative_intensity": null, "raman_active": true, "kinetic_energy": "O 87%", "motion": "bends GeO₄ groups"}, {"frequency_cm-1": 421, "symmetry": "B1u (∥ c)", "relative_intensity": 58, "raman_active": false, "kinetic_energy": "O 80%", "motion": "bends GeO₄ groups"}, {"frequency_cm-1": 429, "symmetry": "B3u (∥ a)", "relative_intensity": 0, "raman_active": false, "kinetic_energy": "O 85%", "motion": "bends GeO₄ groups"}, {"frequency_cm-1": 429, "symmetry": "B1u (∥ c)", "relative_intensity": 30, "raman_active": false, "kinetic_energy": "O 89%", "motion": "bends GeO₄ groups"}, {"frequency_cm-1": 439, "symmetry": "B3u (∥ a)", "relative_intensity": 0, "raman_active": false, "kinetic_energy": "O 79%, Ge 16%", "motion": "bends GeO₄ groups"}, {"frequency_cm-1": 462, "symmetry": "Ag", "relative_intensity": null, "raman_active": true, "kinetic_energy": "O 82%, Ge 16%", "motion": "bends GeO₄ groups"}, {"frequency_cm-1": 463, "symmetry": "B2g", "relative_intensity": null, "raman_active": true, "kinetic_energy": "O 85%", "motion": "bends GeO₄ groups"}, {"frequency_cm-1": 469, "symmetry": "B3g", "relative_intensity": null, "raman_active": true, "kinetic_energy": "O 92%", "motion": "bends GeO₄ groups"}, {"frequency_cm-1": 478, "symmetry": "B1g", "relative_intensity": null, "raman_active": true, "kinetic_energy": "O 88%", "motion": "bends GeO₄ groups"}, {"frequency_cm-1": 486, "symmetry": "B2g", "relative_intensity": null, "raman_active": true, "kinetic_energy": "O 75%", "motion": "bends GeO₄ groups"}, {"frequency_cm-1": 667, "symmetry": "Ag", "relative_intensity": null, "raman_active": true, "kinetic_energy": "O 84%, Ge 16%", "motion": "stretches Ge–O antisymmetrically"}, {"frequency_cm-1": 670, "symmetry": "B2g", "relative_intensity": null, "raman_active": true, "kinetic_energy": "O 83%, Ge 17%", "motion": "stretches Ge–O antisymmetrically"}, {"frequency_cm-1": 693, "symmetry": "B3u (∥ a)", "relative_intensity": 47, "raman_active": false, "kinetic_energy": "O 85%", "motion": "stretches Ge–O antisymmetrically"}, {"frequency_cm-1": 698, "symmetry": "B3g", "relative_intensity": null, "raman_active": true, "kinetic_energy": "O 82%, Ge 17%", "motion": "stretches Ge–O antisymmetrically"}, {"frequency_cm-1": 699, "symmetry": "B2u (∥ b)", "relative_intensity": 73, "raman_active": false, "kinetic_energy": "O 84%, Ge 16%", "motion": "stretches Ge–O antisymmetrically"}, {"frequency_cm-1": 704, "symmetry": "B1g", "relative_intensity": null, "raman_active": true, "kinetic_energy": "O 81%, Ge 19%", "motion": "stretches Ge–O antisymmetrically"}, {"frequency_cm-1": 705, "symmetry": "Au", "relative_intensity": null, "raman_active": false, "kinetic_energy": "O 83%, Ge 17%", "motion": "stretches Ge–O antisymmetrically"}, {"frequency_cm-1": 730, "symmetry": "B1u (∥ c)", "relative_intensity": 13, "raman_active": false, "kinetic_energy": "O 95%", "motion": "stretches Ge–O"}, {"frequency_cm-1": 731, "symmetry": "Ag", "relative_intensity": null, "raman_active": true, "kinetic_energy": "O 95%", "motion": "stretches Ge–O"}, {"frequency_cm-1": 733, "symmetry": "B2g", "relative_intensity": null, "raman_active": true, "kinetic_energy": "O 94%", "motion": "stretches Ge–O"}, {"frequency_cm-1": 735, "symmetry": "B3u (∥ a)", "relative_intensity": 1, "raman_active": false, "kinetic_energy": "O 93%", "motion": "stretches Ge–O"}, {"frequency_cm-1": 741, "symmetry": "B1u (∥ c)", "relative_intensity": 38, "raman_active": false, "kinetic_energy": "O 82%, Ge 17%", "motion": "stretches Ge–O antisymmetrically"}, {"frequency_cm-1": 757, "symmetry": "Ag", "relative_intensity": null, "raman_active": true, "kinetic_energy": "O 88%", "motion": "stretches Ge–O"}, {"frequency_cm-1": 758, "symmetry": "B3u (∥ a)", "relative_intensity": 4, "raman_active": false, "kinetic_energy": "O 87%", "motion": "stretches Ge–O"}, {"frequency_cm-1": 759, "symmetry": "B1u (∥ c)", "relative_intensity": 18, "raman_active": false, "kinetic_energy": "O 86%", "motion": "stretches Ge–O"}, {"frequency_cm-1": 769, "symmetry": "B2g", "relative_intensity": null, "raman_active": true, "kinetic_energy": "O 89%", "motion": "stretches Ge–O"}]}, "structure": {"cell": {"a": 11.251, "b": 6.399, "c": 5.019}, "sites": [["Ca", "4c", 0.2267, 0.25, 0.4896], ["Co", "4a", 0, 0, 0], ["Ge", "4c", 0.42, 0.25, 0.9239], ["O", "4c", 0.0578, 0.25, 0.7504], ["O", "4c", 0.4202, 0.25, 0.2721], ["O", "8d", 0.1486, 0.5327, 0.2711]], "relaxed_in": "r²SCAN+U (U = 2.3 eV on Co)", "starting_structure": "a calculated one from the Materials Project"}, "ground_state": {"method": "r²SCAN+U", "program": "dft", "energy_above_hull_meV_per_atom": 0, "magnetic_order": "ferromagnetic", "kind_of_order_is_decided_in_this_method": false}, "notes_on_the_results": {"notes": ["The Born charges, as means over directions and each element's atoms, are 2.45 for Ca, 2.07 for Co, 2.95 for Ge and −1.87 for O. A line's dipole needn't follow from the mean Born charges, since their principal values run from 1.42 to 2.49 for Co, from 2.40 to 3.49 for Ge and from −2.57 to −1.39 for O.", "The remaining notes are on the crystal's structure and ground state.", "The magnetic order is undecided, since the lowest states are too close to rank with confidence.", "The gap depends on the order: in r²SCAN+U and on the same k-points, another state, with opposed spins and no net moment, has a gap that is 0.11 eV wider."]}, "run_times": {"this_property": ["r²SCAN+U finite-difference Γ-point phonons with their ground state (28 atoms, 48 k-points, spin-polarised): 16 min on 16 vCPUs (Intel Xeon).", "r²SCAN+U single point with Berry-phase polarisation, 26 runs (28 atoms, 90 k-points, spin-polarised): 37 s to 3.9 min each on 16 vCPUs, summing to 51 min.", "HSE06 single point (28 atoms, 12 k-points, spin-polarised): 4.7 min on 16 vCPUs (AMD EPYC).", "HSE06 DFPT permittivity and Born charges with their ground state (28 atoms, 12 k-points, further k-points of its own for the field's response, spin-polarised): 8.1 min on 32 vCPUs (Intel Xeon).", "Together these used 23 vCPU-hours."]}}